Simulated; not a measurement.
{"formula": "CaP2", "space_group": "P2_1/c", "property": "electric field gradients and quadrupole couplings", "method": {"name": "r²SCAN", "program": "dft", "known_error": "In our tests on 74 crystals, 83 quadrupole couplings of various elements lay typically 10% from the measured ones, and within 25% four times in five, though small ones can be far off."}, "notes": ["The gradients are for atoms at rest. Vzz is the tensor's principal value of largest size. A coupling is the size of eQVzz/h, for the isotope's tabulated quadrupole moment Q (Stone, IAEA, INDC(NDS)-0833, 2021). A site's number counts its element's sites in the structure's order."], "caution": "Some of these results are doubtful; see the notes after them.", "values": {"sites": {"Ca1": {"Vzz_1e21_V_per_m2": -1.03, "asymmetry": 0.48, "Vzz_axis": "at 38° to its shortest bond (to P)", "isotope": "43Ca", "quadrupole_coupling_size_MHz": 1.02, "highest_NQR_line_MHz": 0.212}, "Ca2": {"Vzz_1e21_V_per_m2": 1.26, "asymmetry": 0.69, "Vzz_axis": "at 77° to its shortest bond (to P)", "isotope": "43Ca", "quadrupole_coupling_size_MHz": 1.24, "highest_NQR_line_MHz": 0.253}, "P1": {"Vzz_1e21_V_per_m2": -9.99, "asymmetry": 0.78}, "P2": {"Vzz_1e21_V_per_m2": -10.3, "asymmetry": 0.87}, "P3": {"Vzz_1e21_V_per_m2": -10.7, "asymmetry": 0.73}}}, "structure": {"cell": {"a": 5.895, "b": 11.537, "c": 7.35, "beta": 127.43}, "sites": [["Ca", "2a", 0, 0, 0], ["Ca", "4e", 0.3135, 0.1687, 0.6988], ["P", "4e", 0.1413, 0.6832, 0.3182], ["P", "4e", 0.2575, 0.6336, 0.9072], ["P", "4e", 0.4306, 0.5973, 0.2666]], "relaxed_in": "r²SCAN", "starting_structure": "a guess, made by putting other elements into another crystal's structure, and relaxing or resizing it with learned potentials"}, "ground_state": {"method": "r²SCAN", "program": "dft", "energy_above_hull_meV_per_atom": 45, "magnetic_order": "none"}, "notes_on_the_results": {"notes": ["Where the asymmetry is near 1, Vzz's sign and axis say little.", "The remaining notes are on the crystal's structure and ground state.", "Learned potentials relaxed some other structures of this formula and put them higher, and DFT didn't calculate them, so one may still be lower.", "At its size, the gap in r²SCAN is typically 20 to 40% too narrow, by our tests, and can be under half the real one."]}, "run_times": {"this_property": ["r²SCAN single point with electric field gradients (18 atoms, 100 k-points): 9 s on 16 vCPUs (AMD EPYC)."]}}